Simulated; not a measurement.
{"formula": "NiTiMoO6", "space_group": "P4_2nm", "property": "a calculation that gave no result", "of": {"calculation": "magnetocrystalline anisotropy", "settings": {"functional": "r2SCAN", "self-consistent": false}}, "method": {"name": "magnetocrystalline anisotropy, for the crystal as relaxed in r²SCAN+U (U = 2.4 eV on Ni, 1.4 eV on Ti and 2.7 eV on Mo)", "program": "dft"}, "notes": ["The remaining notes are on the crystal's structure and ground state.", "In our tests on oxides of divalent Mn or Ni, the gap in r²SCAN with a U was mostly too narrow, by up to 1.8 eV.", "r²SCAN+U can choose the wrong magnetic order, or give one to a crystal that really has none."], "structure": {"cell": {"a": 4.645, "c": 8.86}, "sites": [["Ni", "2a", 0, 0, 0], ["Ti", "2a", 0, 0, 0.3286], ["Mo", "2a", 0, 0, 0.6661], ["O", "4c", 0.189, 0.189, 0.5027], ["O", "4c", 0.2018, 0.2018, 0.82], ["O", "4c", 0.2061, 0.2061, 0.1729]], "relaxed_in": "r²SCAN+U (U = 2.4 eV on Ni, 1.4 eV on Ti and 2.7 eV on Mo)", "starting_structure": "a calculated one from the Alexandria database"}, "ground_state": {"method": "r²SCAN+U", "program": "dft", "energy_above_hull_meV_per_atom": 57, "magnetic_order": "antiferromagnetic"}, "notes_on_the_results": {"notes": ["The anisotropy is not settled, since the spins' response to spin–orbit coupling comes out unstable. An unstable response may be the method's fault, or the calculated collinear order may be no minimum."]}, "run_times": {"this_calculation": ["r²SCAN single point with force-theorem magnetic anisotropy, stopped by an error, 3 runs (36 atoms, 45 k-points, spin-polarised): 2.0 to 3.0 min each on 16 vCPUs (AMD EPYC), summing to 7.3 min."]}}